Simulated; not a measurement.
{"formula": "Ti3Ta3Sn2", "space_group": "R32", "property": "magnetic ground state among collinear orders", "method": {"name": "r²SCAN", "program": "dft", "known_error": "On metals with no moment on V to Ni or in an f shell in our tests, it told rightly whether a magnet has a net moment or is an antiferromagnet in 4 of 7, gave moments to 7 of 18 that have no magnetic order, and made weak magnets' moments several times too large. Its competing phases and elements may have used any of our builds. Put on one zero, their energies agreed within 0.13 meV per atom in nine of ten, but about one magnetic run in fifty ended in another state."}, "notes": ["The moments are spins alone, and a site's is that within a sphere whose radius is about 0.4 of its atom's shortest bond.", "The values with spin–orbit coupling rest on a further run, with no atom moved and the spins started along c. All the others leave it out.", "The polarisation is averaged over about 0.1 eV."], "caution": "Some of these results are doubtful; see the notes after them.", "values": {"magnetic_order": "ferromagnetic", "kind_of_order_is_decided_in_this_method": true, "net_moment_μB_per_formula_unit": 1.98, "magnetisation_T": 0.16, "site_moments_μB": {"Ti": 0.38, "Ta": 0.05}, "spin_polarisation_at_fermi_level_percent": 13, "with_spin_orbit": {"sizes_of_spin_moments_μB": {"Ti": 0.38}, "net_spin_moment_μB_per_formula_unit": 1.99}, "without_it_on_the_same_k_points": {"sizes_of_spin_moments_μB": {"Ti": 0.38}, "net_spin_moment_μB_per_formula_unit": 2.0}, "list_of_orders": [{"order": "parallel spins", "energy_meV_per_magnetic_atom": 0}, {"order": "spins opposed in 1/3 of the Ti–Ti pairs at 3.22 Å", "energy_meV_per_magnetic_atom": 5.8}, {"order": "spins opposed in 2/3 of the Ti–Ti pairs at 3.22 Å (0.3 μB on Ti)", "energy_meV_per_magnetic_atom": 6.8}, {"order": "spins opposed in all of the Ti–Ti pairs at 3.22 Å (0.2 μB on Ti)", "energy_meV_per_magnetic_atom": 11.5}]}, "structure": {"cell": {"a": 7.398, "c": 9.222}, "sites": [["Ti", "9d", 0.7423, 0, 0], ["Ta", "9e", 0.2374, 0, 0.5], ["Sn", "6c", 0, 0, 0.2418]], "relaxed_in": "r²SCAN", "starting_structure": "a calculated one from the Open Quantum Materials Database"}, "ground_state": {"method": "r²SCAN", "program": "dft", "energy_above_hull_meV_per_atom": 64}, "notes_on_the_results": {"notes": ["By their coarse meshes of k-points, the list's energies can be several meV off.", "DFT often gives a metal weak moments that the real one lacks, so this one's may not be real.", "This is the lowest state found from seven collinear starts. The list's distances and energies, per Ti, are from rougher runs with fewer k-points, on the structure relaxed from parallel spins. With the two compared states relaxed and with the full k-points, the best other state lies 6.2 meV per Ti higher. The list leaves out the state without moments, which lies at +13.0."]}}